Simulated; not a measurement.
{"series": "Exchange of hydroxide, oxide or water for L, with a charge of −1, and a proton, to give Sn(IV) with 1 × L, at a net charge of 0", "what_changes": "the ligand L", "about": "These values are gathered from the members' own records, and the series may have further members that aren't given here. A pair of members is compared in the methods that have both. The methods disagree on it if two put it in opposite orders, each by more than any stated margin, and it's otherwise too close to tell if one is within that margin. Signs are counted likewise. A percentage is null where the mean size is within the margin. Agreement between methods doesn't show that they're right.", "quantities": [{"quantity": "log₁₀ K of exchange, with 12 outer waters", "methods_and_checks": ["Single points in def2-TZVPD and SMD water, with any CCSD(T) in a local approximation (DLPNO) and near its basis limit, on B3LYP-D4's structures and vibrations of the lowest forms that a learned potential proposed, at 25 °C. Any CCSD(T) has ωB97M-V's outer waters. All methods share their arrangements, which scatter by about 6 kJ/mol a solute, so small differences between members may be chance. We found too few measured constants of this sort to check it. As a rough guide, this is the check of our binding constants. Against 553 binding constants that were measured, or follow from measured constants, ωB97M-V's values with 12 outer waters were 2.5 powers of ten off on average (50% of their mean size), with a mean error of +1.8."], "members": [{"member": "chloride, as Cl⁻", "note": "[Sn(OH)₄(H₂O)₂] + Cl⁻ + H⁺ ⇌ [SnCl(OH)₃(H₂O)₂] + H₂O.", "ωB97M-V": 3.7, "PBE0-D3(BJ)": 3.5, "r²SCAN-D4": 2.4, "CCSD(T)": 5.0}, {"member": "nitrate, as NO₃⁻", "note": "[Sn(OH)₄(H₂O)₂] + NO₃⁻ + H⁺ ⇌ [Sn(NO₃)(OH)₃(H₂O)₂] + H₂O.", "ωB97M-V": 1.5, "PBE0-D3(BJ)": 1.5, "r²SCAN-D4": 1.2, "CCSD(T)": 2.4}, {"member": "sulfate, as HSO₄⁻", "note": "[Sn(OH)₄(H₂O)₂] + HSO₄⁻ + H⁺ ⇌ [Sn(SO₄)(OH)₂(H₂O)₃] + H₂O.", "ωB97M-V": 4.8, "PBE0-D3(BJ)": 4.0, "r²SCAN-D4": 2.4, "CCSD(T)": 5.3}], "agreement": {"margin": 0.5, "all methods": {"on_each_member's_sign": {"agree": 3, "disagree": 0}, "on_each_pair's_order": {"agree": 2, "disagree": 0, "too_close_to_tell": 1}}, "PBE0-D3(BJ) against ωB97M-V": {"on_each_member's_sign": {"agree": 3, "disagree": 0}, "on_each_pair's_order": {"agree": 2, "disagree": 0, "too_close_to_tell": 1}, "mean_difference": -0.333, "mean_absolute_difference_as_percent_of_the_mean_size": 10.0, "mean_absolute_difference_in_changes_between_members_as_percent_of_their_mean_size": 24.2}, "r²SCAN-D4 against ωB97M-V": {"on_each_member's_sign": {"agree": 3, "disagree": 0}, "on_each_pair's_order": {"agree": 2, "disagree": 0, "too_close_to_tell": 1}, "mean_difference": -1.33, "mean_absolute_difference_as_percent_of_the_mean_size": 40.0, "mean_absolute_difference_in_changes_between_members_as_percent_of_their_mean_size": 63.6}, "CCSD(T) against ωB97M-V": {"on_each_member's_sign": {"agree": 3, "disagree": 0}, "on_each_pair's_order": {"agree": 2, "disagree": 0, "too_close_to_tell": 1}, "mean_difference": 0.9, "mean_absolute_difference_as_percent_of_the_mean_size": 27.0, "mean_absolute_difference_in_changes_between_members_as_percent_of_their_mean_size": 24.2}}}, {"quantity": "log₁₀ K of exchange, with no outer waters", "methods_and_checks": ["Single points in def2-TZVPD and SMD water, with any CCSD(T) in a local approximation (DLPNO) and near its basis limit, on B3LYP-D4's structures and vibrations of the lowest forms that a learned potential proposed, at 25 °C. Each species' form was chosen by ωB97M-V, allowing for outer waters, and so needn't be its lowest without them, or in another method. We found too few measured constants of this sort to check it. As a rough guide, this is the check of our binding constants. Against 553 binding constants that were measured, or follow from measured constants, ωB97M-V's values with no outer waters were 9.3 powers of ten off on average (185% of their mean size), with a mean error of +9.3."], "members": [{"member": "chloride, as Cl⁻", "note": "[Sn(OH)₄(H₂O)₂] + Cl⁻ + H⁺ ⇌ [SnCl(OH)₃(H₂O)₂] + H₂O.", "ωB97M-V": 9.6, "PBE0-D3(BJ)": 13.2, "r²SCAN-D4": 11.8, "LC-ωPBE-D3(BJ)": 12.9, "CCSD(T)": 12.5}, {"member": "nitrate, as NO₃⁻", "note": "[Sn(OH)₄(H₂O)₂] + NO₃⁻ + H⁺ ⇌ [Sn(NO₃)(OH)₃(H₂O)₂] + H₂O.", "ωB97M-V": -0.4, "PBE0-D3(BJ)": 1.9, "r²SCAN-D4": 1.7, "LC-ωPBE-D3(BJ)": 1.8, "CCSD(T)": 2.2}, {"member": "sulfate, as HSO₄⁻", "note": "[Sn(OH)₄(H₂O)₂] + HSO₄⁻ + H⁺ ⇌ [Sn(SO₄)(OH)₂(H₂O)₃] + H₂O.", "ωB97M-V": 2.6, "PBE0-D3(BJ)": 6.2, "r²SCAN-D4": 4.7, "LC-ωPBE-D3(BJ)": 6.0, "CCSD(T)": 4.7}], "agreement": {"margin": 0.5, "all methods": {"on_each_member's_sign": {"agree": 2, "disagree": 0, "too_close_to_tell": 1}, "on_each_pair's_order": {"agree": 3, "disagree": 0}}, "PBE0-D3(BJ) against ωB97M-V": {"on_each_member's_sign": {"agree": 2, "disagree": 0, "too_close_to_tell": 1}, "on_each_pair's_order": {"agree": 3, "disagree": 0}, "mean_difference": 3.17, "mean_absolute_difference_as_percent_of_the_mean_size": 75.4, "mean_absolute_difference_in_changes_between_members_as_percent_of_their_mean_size": 13.0}, "r²SCAN-D4 against ωB97M-V": {"on_each_member's_sign": {"agree": 2, "disagree": 0, "too_close_to_tell": 1}, "on_each_pair's_order": {"agree": 3, "disagree": 0}, "mean_difference": 2.13, "mean_absolute_difference_as_percent_of_the_mean_size": 50.8, "mean_absolute_difference_in_changes_between_members_as_percent_of_their_mean_size": 1.0}, "LC-ωPBE-D3(BJ) against ωB97M-V": {"on_each_member's_sign": {"agree": 2, "disagree": 0, "too_close_to_tell": 1}, "on_each_pair's_order": {"agree": 3, "disagree": 0}, "mean_difference": 2.97, "mean_absolute_difference_as_percent_of_the_mean_size": 70.6, "mean_absolute_difference_in_changes_between_members_as_percent_of_their_mean_size": 12.0}, "CCSD(T) against ωB97M-V": {"on_each_member's_sign": {"agree": 2, "disagree": 0, "too_close_to_tell": 1}, "on_each_pair's_order": {"agree": 3, "disagree": 0}, "mean_difference": 2.53, "mean_absolute_difference_as_percent_of_the_mean_size": 60.3, "mean_absolute_difference_in_changes_between_members_as_percent_of_their_mean_size": 8.0}}}, {"quantity": "the product's shortest bond from the centre to that ligand, in Å", "methods_and_checks": ["B3LYP-D4 in C-PCM water, with no outer waters. Each species' form was chosen by ωB97M-V, allowing for outer waters, and so needn't be its lowest without them, or in another method."], "members": [{"member": "chloride, as Cl⁻", "note": "In [SnCl(OH)₃(H₂O)₂].", "B3LYP-D4": 2.44}, {"member": "nitrate, as NO₃⁻", "note": "In [Sn(NO₃)(OH)₃(H₂O)₂].", "B3LYP-D4": 2.203}, {"member": "sulfate, as HSO₄⁻", "note": "In [Sn(SO₄)(OH)₂(H₂O)₃].", "B3LYP-D4": 2.079}]}]}